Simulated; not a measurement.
{"formula": "CaIr2Al9", "space_group": "P6/mmm", "property": "orbital make-up of the electronic states", "method": {"name": "r²SCAN, with Löwdin's projections of the states", "program": "our DFT code", "known_error": "In our tests on 61 crystals, our DFT code and VASP agreed within 0.05 eV on a centre and 1 point on a share nine times in ten, but another choice of orbitals often changes a share by 10 to 60% of itself, and typically moves a centre by 0.1 eV, or by 0.3 for an early metal's d and 0.7 for a metal's p."}, "notes": ["Our DFT code projects the states on free atoms' orbitals, made orthogonal by Löwdin's method, and our own script averages over energy, so counts and shares are approximate.", "A shell's centre is the mean energy of the middle 80% of its filled states, over all its element's atoms, and its marks are the means around their 10% and 90% points. Its count includes its share of the bonds, so a formally empty shell has one too.", "Energies are from the Fermi level, and states are counted down to −12 eV, or −17 for Al 3p. A shell may have gaps between its marks, so its centre is a mean and needn't be a level. Weight in a distant band can pull a mark far out, and the centre too.", "Densities of states are of both spins, and are converged to about 5%, except beside narrow peaks and in dips. Those at the Fermi level are averaged over about 0.1 eV, so beside a steep edge they take in its tail.", "The rest of the states lies in shells that aren't named, such as most elements' outer s, or in no orbital, as between the atoms. Most metals' empty p shells aren't projected on, so their neighbours' counts and shares take in part of that weight.", "The empty d shell of Ca is projected on for the shares, and not for the counts.", "The d shell of Ca is wide enough to take in part of the neighbours' states, so its weight at the Fermi level can be too high.", "These states are calculated without spin–orbit coupling, which would split Ir 5d."], "values": {"filled_shells": {"Ir 5d": {"electrons_per_atom": 8.2, "centre_eV": -4.21, "lower_mark_eV": -5.9, "upper_mark_eV": -2.0}, "Al 3p": {"electrons_per_atom": 2.2, "centre_eV": -3.82, "lower_mark_eV": -8.1, "upper_mark_eV": -1.0}}, "states_at_the_fermi_level_per_eV_per_atom": 0.14, "mean_states_per_eV_per_atom_in_ranges_from_the_fermi_level": {"−1.5 to 0 eV": 0.32, "−0.3 to 0 eV": 0.16, "0 to 0.3 eV": 0.13, "0 to 1.5 eV": 0.35}, "shares_at_the_fermi_level_percent": {"Al 3p": 62, "Ir 5d": 12, "Ca 3d": 9, "the rest": 18}, "states_at_the_fermi_level_per_eV_per_atom_of_its_element": {"Ca 3d": 0.15, "Ir 5d": 0.099, "Al 3p": 0.12}}, "structure": {"cell": {"a": 8.121, "c": 3.936}, "sites": [["Ca", "1a", 0, 0, 0], ["Ir", "2c", "1/3", "2/3", 0], ["Al", "3f", 0.5, 0, 0], ["Al", "6m", 0.2093, 0.4186, 0.5]], "relaxed_in": "r²SCAN", "starting_structure": "a calculated one from the Alexandria database"}, "ground_state": {"method": "r²SCAN", "program": "our DFT code", "energy_above_hull_meV_per_atom": 62, "magnetic_order": "none"}, "notes_on_the_results": {"notes": ["Within 1.5 eV of the Fermi level the density of states, per eV and atom and averaged over about 0.1 eV, is highest (0.63) at the upper end of that range. Within 1.5 eV of the Fermi level it is lowest (0.13) at +0.20 eV."]}, "run_times": {"this_property": ["Our DFT code, r²SCAN single point with density of states, 2 runs (12 atoms, 225 k-points, 1,700-point k-mesh for the density of states): 14 to 20 s each on 16 vCPUs (Intel Xeon).", "Of these, the runs added for the analysis of the shells (methods run: r²SCAN) used 5.3 vCPU-minutes.", "Of these, the runs added for the analysis of the Fermi level (methods run: r²SCAN) used 3.7 vCPU-minutes.", "A calculation may also rest on runs that weren't added for it."]}}